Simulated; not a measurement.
{"formula": "C20H24Cl4N2O4Pd", "space_group": "P-1", "property": "orbital make-up of the electronic states", "method": {"name": "r²SCAN+rVV10, with Löwdin's projections of the states", "program": "our DFT code", "known_error": "In our tests on 61 crystals, our DFT code and VASP agreed within 0.05 eV on a centre and 1 point on a share nine times in ten, but another choice of orbitals often changes a share by 10 to 60% of itself, and typically moves a centre by 0.1 eV, or by 0.3 for an early metal's d and 0.7 for a metal's p."}, "notes": ["Our DFT code projects the states on free atoms' orbitals, made orthogonal by Löwdin's method, and our own script averages over energy, so counts and shares are approximate.", "A shell's centre is the mean energy of the middle 80% of its filled states, over all its element's atoms, and its marks are the means around their 10% and 90% points. Its count includes its share of the bonds, so a formally empty shell has one too.", "Energies are from the valence-band top, and states are counted down to −12 eV. A shell may have gaps between its marks, so its centre is a mean and needn't be a level. Weight in a distant band can pull a mark far out, and the centre too.", "The shares of the highest filled and the lowest empty state are means over any states that are degenerate with them. Those within 0.3 eV can differ, since a flatter band nearby can outweigh that state.", "The rest of the states lies in shells that aren't named, such as most elements' outer s, or in no orbital, as between the atoms. Most metals' empty p shells aren't projected on, so their neighbours' counts and shares take in part of that weight.", "The remaining notes are on the crystal's structure and ground state.", "In a crystal of molecules, the gap in r²SCAN+rVV10 was typically 35 to 45% narrower than by G₀W₀ in our tests."], "caution": "Some of these results are doubtful; see the notes after them.", "values": {"filled_shells": {"N 2p": {"electrons_per_atom": 3.5, "centre_eV": -7.4, "lower_mark_eV": -11.6, "upper_mark_eV": -3.2}, "H 1s": {"electrons_per_atom": 0.6, "centre_eV": -6.35, "lower_mark_eV": -10.4, "upper_mark_eV": -3.8}, "Pd 4d": {"electrons_per_atom": 8.8, "centre_eV": -1.46, "lower_mark_eV": -4.1, "upper_mark_eV": -0.1}, "C 2p": {"electrons_per_atom": 2.8, "centre_eV": -5.37, "lower_mark_eV": -9.9, "upper_mark_eV": -1.6}, "O 2p": {"electrons_per_atom": 4.8, "centre_eV": -4.98, "lower_mark_eV": -8.9, "upper_mark_eV": -2.1}, "Cl 3p": {"electrons_per_atom": 5.5, "centre_eV": -2.14, "lower_mark_eV": -4.1, "upper_mark_eV": -0.6}}, "shares_within_0.3_eV_of_the_valence_band_top_percent": {"Pd 4d": 38, "Cl 3p": 27, "C 2p": 27, "O 2p": 6, "N 2p": 1, "the rest": 1}, "shares_within_0.3_eV_of_the_conduction_band_bottom_percent": {"C 2p": 36, "Cl 3p": 26, "Pd 4d": 24, "N 2p": 7, "H 1s": 2, "O 2p": 1, "the rest": 5}, "shares_of_the_highest_filled_state_percent": {"Pd 4d": 32, "Cl 3p": 31, "C 2p": 30, "O 2p": 5, "N 2p": 1, "the rest": 1}, "shares_of_the_lowest_empty_state_percent": {"C 2p": 31, "Cl 3p": 28, "Pd 4d": 27, "N 2p": 6, "H 1s": 2, "O 2p": 1, "the rest": 5}}, "structure": {"cell": {"a": 6.838, "b": 8.02, "c": 10.035, "alpha": 88.25, "beta": 89.46, "gamma": 92.13}, "sites": [["N", "2i", 0.3045, 0.3638, 0.6201], ["H", "2i", 0.1482, 0.3618, 0.8921], ["H", "2i", 0.148, 0.8013, 0.5142], ["H", "2i", 0.1808, 0.7203, 0.7531], ["H", "2i", 0.1607, 0.7169, 0.2735], ["H", "2i", 0.2233, 0.4992, 0.1126], ["H", "2i", 0.3225, 0.5281, 0.9145], ["H", "2i", 0.3564, 0.2491, 0.6484], ["H", "2i", 0.325, 0.2186, 0.1873], ["H", "2i", 0.3994, 0.3266, 0.8697], ["H", "2i", 0.3612, 0.0177, 0.7736], ["H", "2i", 0.4202, 0.0535, 0.3736], ["H", "2i", 0.4328, 0.916, 0.1838], ["Pd", "1a", 0, 0, 0], ["C", "2i", 0.1906, 0.6764, 0.5438], ["C", "2i", 0.2096, 0.6327, 0.6759], ["C", "2i", 0.2058, 0.5947, 0.307], ["C", "2i", 0.2258, 0.5597, 0.4443], ["C", "2i", 0.2684, 0.4723, 0.7142], ["C", "2i", 0.2879, 0.419, 0.856], ["C", "2i", 0.2408, 0.4719, 0.2179], ["C", "2i", 0.2834, 0.399, 0.4867], ["C", "2i", 0.2986, 0.313, 0.2597], ["C", "2i", 0.3209, 0.2744, 0.3941], ["O", "2i", 0.3765, 0.1282, 0.4451], ["O", "2i", 0.485, 0.0658, 0.7381], ["Cl", "2i", 0.0264, 0.0217, 0.7696], ["Cl", "2i", 0.2788, 0.845, 1.0039]], "relaxed_in": "r²SCAN+rVV10", "starting_structure": "a measured one from the Crystallography Open Database"}, "ground_state": {"method": "r²SCAN+rVV10", "program": "our DFT code", "energy_above_hull_meV_per_atom": 141, "magnetic_order": "none"}, "notes_on_the_results": {"notes": ["What a shell has below the lowest energy that is counted, as in the 2s bands of N, O and F, is left out, so its count can be short. That limit may run through a band here, so the marks and centres of N 2p and H 1s may depend on it.", "The remaining notes are on the crystal's structure and ground state.", "Its volume ends 6% smaller than in the measured structure from which it began. The calculation leaves out thermal and zero-point expansion."]}, "run_times": {"this_property": ["Our DFT code, r²SCAN+rVV10 single point with density of states (55 atoms, 36 k-points, 336-point k-mesh for the density of states): 1.7 min on 16 vCPUs (AMD EPYC)."]}}